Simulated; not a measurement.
{"formula": "SrAtF", "space_group": "P4/nmm", "property": "band gap", "method": {"name": "HSE06, without phonons or spin–orbit coupling, but for the values that name the coupling", "program": "dft", "known_error": "We have no test against measurement on compounds of At, and in our tests on ten ionic halides to which it gave 4 to 6 eV, HSE06 was 1.1 to 2.6 eV narrower than the measured band gap."}, "notes": ["The change that spin–orbit coupling makes to the gap is from HSE06 made self-consistent with it.", "The remaining notes are on the crystal's structure and ground state.", "Nearly all the compounds of At from which the hull is built are copies of like elements' compounds, so a missing competing phase is likelier than usual.", "Spin–orbit coupling, left out unless a result names it, is strong in At. In our r²SCAN tests it raised four astatides' formation energies by 0.2 eV per At atom, lowered KAtF₄'s by as much, and narrowed the astatides' gaps by up to 0.9 eV."], "structure": {"origin_choice": 2, "cell": {"a": 4.281, "c": 9.205}, "sites": [["Sr", "2c", 0.25, 0.25, 0.1412], ["At", "2c", 0.25, 0.25, 0.67], ["F", "2a", 0.75, 0.25, 0]], "relaxed_in": "r²SCAN+rVV10", "starting_structure": "a guess, made by putting other elements into another crystal's structure, with its cell estimated from like compounds, by learned potentials and a fit to DFT's volumes"}, "values": {"band_gap_eV": 4.21, "gap_type": "direct", "valence_top_at": "Γ", "conduction_bottom_at": "Γ", "least_direct_gap_eV": 4.21, "band_gap_with_spin_orbit_eV": 3.26, "least_direct_gap_with_spin_orbit_eV": 3.26}, "ground_state": {"method": "r²SCAN+rVV10", "program": "dft", "energy_above_hull_meV_per_atom": 0, "band_gap_eV": 3.9, "band_gap_with_spin_orbit_eV": 3.04, "magnetic_order": "none"}, "run_times": {"this_property": ["HSE06 single point with band energies (6 atoms, 36 k-points, bands at 2 k-points): 19 s on 16 vCPUs (Intel Xeon).", "HSE06 single point (6 atoms, 32 k-points): 6 s on 16 vCPUs (AMD EPYC).", "HSE06+SOC single point (6 atoms, 32 k-points): 30 s on 16 vCPUs (AMD EPYC).", "Together these used 15 vCPU-minutes."]}}